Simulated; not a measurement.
{"formula": "K3PmSb2Te6", "space_group": "C2/m", "property": "effective masses", "method": {"name": "r²SCAN+rVV10 without spin–orbit coupling or phonons, as the bare bands' conductivity masses, averaged over each edge's carriers at 300 K", "program": "Our DFT code and BoltzTraP2 26.3.1", "known_error": "We have no test with 4f electrons in the core, and in our tests against HSE06 with spin–orbit coupling, r²SCAN's mean masses were 8% off for the electrons of 12 semiconductors and 13% off for the holes of nine, which were mostly too light."}, "notes": ["A carrier's mass is the harmonic mean over directions.", "The distance to the next band is the least at one k-point, among the states within 0.1 eV of the edge.", "Spin–orbit coupling on its heavy atoms can change the masses markedly.", "Real 4f levels, which are left out, can lie within the gap, and then take the place of a band edge.", "Coordinates of k are in the reciprocal axes of the conventional cell.", "The remaining notes are on the crystal's structure and ground state.", "Pm is calculated as trivalent, with its 4f electrons held in the core, so their moment and levels are left out. Its PAW file is pslibrary's, regenerated with an added f projector that was set by agreement with VASP.", "The gap in r²SCAN+rVV10 is typically 20 to 30% too narrow, by our tests.", "With spin–orbit coupling a gap in r²SCAN+rVV10 is usually too narrow, so it needn't be nearer the real one than the gap without.", "The ground state's values with spin–orbit coupling are our DFT code's without it, plus the changes that VASP finds in r²SCAN, since our DFT code can't add it with our PAW files that hold 4f electrons in the core."], "caution": "The crystal's structure or ground state is in some doubt; see the notes after the results.", "values": {"electron_mass_mₑ": 0.53, "electron_masses_by_direction_mₑ": {"along b": 0.36, "along a": 0.38, "normal to the ab plane": 3.8}, "electron_density_of_states_mass_mₑ": 1.0, "effective_density_of_conduction_states_at_300_K_per_cm3": 2.6e+19, "conduction_bottom_at": "zone-boundary point k = (0, 0, 0.5)", "distance_to_the_next_conduction_band_eV": 0.27, "hole_mass_mₑ": 0.69, "hole_masses_by_direction_mₑ": {"along a": 0.45, "along b": 0.48, "normal to the ab plane": 22}, "hole_density_of_states_mass_mₑ": 3.6, "effective_density_of_valence_states_at_300_K_per_cm3": 1.7e+20, "valence_top_at": "zone-boundary point k = (0, 1, 0)", "distance_to_the_next_valence_band_eV": 0.14}, "structure": {"cell": {"a": 7.799, "b": 13.509, "c": 8.523, "beta": 107.78}, "sites": [["K", "2a", 0, 0, 0], ["K", "4g", 0, 0.3348, 0], ["Pm", "2d", 0, 0.5, 0.5], ["Sb", "4h", 0, 0.167, 0.5], ["Te", "4i", 0.2298, 0, 0.7108], ["Te", "8j", 0.2408, 0.3297, 0.7112]], "relaxed_in": "r²SCAN+rVV10", "starting_structure": "a calculated one from the Alexandria database"}, "ground_state": {"method": "r²SCAN+rVV10", "program": "our DFT code", "energy_above_hull_meV_per_atom": 6, "magnetic_order_without_4f_moments": "none"}, "notes_on_the_results": {"notes": ["The remaining notes are on the crystal's structure and ground state.", "The ground state's band edges weren't searched for again with spin–orbit coupling, so its gap with that may be too wide."]}, "run_times": {"this_property": ["Our DFT code, r²SCAN+rVV10 single point with band energies, 6 runs (12 atoms, 3×3×3 k-mesh): from 8 s (bands at 46 k-points) to 39 s (bands at 320 k-points) on 16 vCPUs, summing to 2.3 min.", "Our DFT code, r²SCAN+rVV10 single point with band energies (12 atoms, 3×3×3 k-mesh, bands at 1 k-point): 18 s on 4 vCPUs (Intel Xeon).", "BoltzTraP2, band interpolation and Boltzmann transport (12 atoms, 5 bands, 730 irreducible k-points): 40 s on 4 vCPUs (AMD EPYC).", "Together these used 40 vCPU-minutes."]}}